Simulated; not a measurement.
{"series": "Ions by the loss of I from MFI, in the gas", "what_changes": "the central atom, M", "about": "These values are gathered from the members' own records, and the series may have further members that aren't given here. A pair of members is compared in the methods that have both. The methods disagree on it if two put it in opposite orders, each by more than any stated margin, and it's otherwise too close to tell if one is within that margin. Signs are counted likewise. A percentage is null where the mean size is within the margin. Agreement between methods doesn't show that they're right.", "quantities": [{"quantity": "the threshold at 0 K of dissociative attachment, with the electron on what is lost, in eV", "methods_and_checks": ["A threshold is the least energy that an electron has to bring for the parts at rest, with no barrier or resonance calculated, and a negative one means that the step gives out energy. Single points in PySCF, in a triple-zeta basis with diffuse functions (quadruple zeta for CCSD(T)), on ωB97X-D3(BJ) structures, with a shared spin–orbit shift and, unless the value is vertical, zero-point energy. A member may never have been made. Each ion has the lowest form that any start reached. Other isomers weren't searched for, and may lie lower. Thresholds of attachment aren't checked against measurements."], "members": [{"member": "e⁻ + ZnFI → ZnF + I⁻", "ωB97M-V": 0.26, "PBE0-D3(BJ)": 0.26, "r²SCAN-D4": 0.23, "B2GP-PLYP-D3(BJ)": 0.29, "CCSD(T)": 0.33}, {"member": "e⁻ + BFI → BF + I⁻", "ωB97M-V": -1.84, "PBE0-D3(BJ)": -1.35, "r²SCAN-D4": -1.26, "B2GP-PLYP-D3(BJ)": -1.59, "CCSD(T)": -1.84}, {"member": "e⁻ + AlFI → AlF + I⁻", "ωB97M-V": -1.71, "PBE0-D3(BJ)": -1.33, "r²SCAN-D4": -1.2, "B2GP-PLYP-D3(BJ)": -1.41, "CCSD(T)": -1.57}, {"member": "e⁻ + GaFI → GaF + I⁻", "ωB97M-V": -2.32, "PBE0-D3(BJ)": -2.08, "r²SCAN-D4": -2.02, "B2GP-PLYP-D3(BJ)": -2.11, "CCSD(T)": -2.29}, {"member": "e⁻ + InFI → InF + I⁻", "ωB97M-V": -2.26, "PBE0-D3(BJ)": -2.11, "r²SCAN-D4": -2.06, "B2GP-PLYP-D3(BJ)": -2.17, "CCSD(T)": -2.32}, {"member": "e⁻ + CFI → CF + I⁻", "ωB97M-V": -1.07, "PBE0-D3(BJ)": -0.94, "r²SCAN-D4": -0.9, "B2GP-PLYP-D3(BJ)": -1.08, "CCSD(T)": -1.04}, {"member": "e⁻ + SiFI → SiF + I⁻", "ωB97M-V": 0.15, "PBE0-D3(BJ)": 0.15, "r²SCAN-D4": 0.13, "B2GP-PLYP-D3(BJ)": 0.15, "CCSD(T)": 0.08}, {"member": "e⁻ + GeFI → GeF + I⁻", "ωB97M-V": -0.16, "PBE0-D3(BJ)": -0.03, "r²SCAN-D4": -0.04, "B2GP-PLYP-D3(BJ)": -0.01, "CCSD(T)": -0.13}, {"member": "e⁻ + SnFI → SnF + I⁻", "ωB97M-V": -0.24, "PBE0-D3(BJ)": -0.13, "r²SCAN-D4": -0.14, "B2GP-PLYP-D3(BJ)": -0.06, "CCSD(T)": -0.2}], "agreement": {"margin": 0.05, "all methods": {"on_each_member's_sign": {"agree": 8, "disagree": 0, "too_close_to_tell": 1}, "on_each_pair's_order": {"agree": 33, "disagree": 1, "too_close_to_tell": 2}}, "PBE0-D3(BJ) against ωB97M-V": {"on_each_member's_sign": {"agree": 8, "disagree": 0, "too_close_to_tell": 1}, "on_each_pair's_order": {"agree": 34, "disagree": 0, "too_close_to_tell": 2}, "mean_difference": 0.181, "mean_absolute_difference_as_percent_of_the_mean_size": 16.3, "mean_absolute_difference_in_changes_between_members_as_percent_of_their_mean_size": 15.1}, "r²SCAN-D4 against ωB97M-V": {"on_each_member's_sign": {"agree": 8, "disagree": 0, "too_close_to_tell": 1}, "on_each_pair's_order": {"agree": 35, "disagree": 0, "too_close_to_tell": 1}, "mean_difference": 0.214, "mean_absolute_difference_as_percent_of_the_mean_size": 20.3, "mean_absolute_difference_in_changes_between_members_as_percent_of_their_mean_size": 20.2}, "B2GP-PLYP-D3(BJ) against ωB97M-V": {"on_each_member's_sign": {"agree": 8, "disagree": 0, "too_close_to_tell": 1}, "on_each_pair's_order": {"agree": 34, "disagree": 1, "too_close_to_tell": 1}, "mean_difference": 0.133, "mean_absolute_difference_as_percent_of_the_mean_size": 12.2, "mean_absolute_difference_in_changes_between_members_as_percent_of_their_mean_size": 10.9}, "CCSD(T) against ωB97M-V": {"on_each_member's_sign": {"agree": 9, "disagree": 0}, "on_each_pair's_order": {"agree": 35, "disagree": 0, "too_close_to_tell": 1}, "mean_difference": 0.0233, "mean_absolute_difference_as_percent_of_the_mean_size": 4.7, "mean_absolute_difference_in_changes_between_members_as_percent_of_their_mean_size": 5.9}}}, {"quantity": "the threshold at 0 K of dissociative ionisation, in eV", "methods_and_checks": ["A threshold is the least energy that an electron has to bring for the parts at rest, with no barrier or resonance calculated, and a negative one means that the step gives out energy. Single points in PySCF, in a triple-zeta basis with diffuse functions (quadruple zeta for CCSD(T)), on ωB97X-D3(BJ) structures, with a shared spin–orbit shift and, unless the value is vertical, zero-point energy. A member may never have been made. Each ion has the lowest form that any start reached. Other isomers weren't searched for, and may lie lower. The check that follows covers only the members that are marked as within it. On 16 measured thresholds of dissociative ionisation (of halomethanes, three hydrides and three carbonyls), ωB97M-V is off by a mean of 0.25 eV (2.1%), which passes the limit of 3% that was set beforehand, as do its trends."], "members": [{"member": "e⁻ + ZnFI → ZnF⁺ + I + 2 e⁻", "ωB97M-V": 12.57, "PBE0-D3(BJ)": 12.73, "r²SCAN-D4": 12.89, "B2GP-PLYP-D3(BJ)": 12.64, "CCSD(T)": 12.61}, {"member": "e⁻ + BFI → BF⁺ + I + 2 e⁻", "ωB97M-V": 12.17, "PBE0-D3(BJ)": 12.46, "r²SCAN-D4": 12.43, "B2GP-PLYP-D3(BJ)": 12.21, "CCSD(T)": 12.22}, {"member": "e⁻ + AlFI → AlF⁺ + I + 2 e⁻", "ωB97M-V": 10.97, "PBE0-D3(BJ)": 11.23, "r²SCAN-D4": 11.21, "B2GP-PLYP-D3(BJ)": 11.07, "CCSD(T)": 11.04}, {"member": "e⁻ + GaFI → GaF⁺ + I + 2 e⁻", "ωB97M-V": 11.23, "PBE0-D3(BJ)": 11.38, "r²SCAN-D4": 11.47, "B2GP-PLYP-D3(BJ)": 11.32, "CCSD(T)": 11.27}, {"member": "e⁻ + InFI → InF⁺ + I + 2 e⁻", "ωB97M-V": 10.66, "PBE0-D3(BJ)": 10.77, "r²SCAN-D4": 10.82, "B2GP-PLYP-D3(BJ)": 10.8, "CCSD(T)": 10.7}, {"member": "e⁻ + CFI → CF⁺ + I + 2 e⁻", "note": "It's within the check.", "ωB97M-V": 10.95, "PBE0-D3(BJ)": 11.42, "r²SCAN-D4": 11.55, "B2GP-PLYP-D3(BJ)": 11.07, "CCSD(T)": 10.97}, {"member": "e⁻ + SiFI → SiF⁺ + I + 2 e⁻", "ωB97M-V": 10.24, "PBE0-D3(BJ)": 10.65, "r²SCAN-D4": 10.7, "B2GP-PLYP-D3(BJ)": 10.4, "CCSD(T)": 10.38}, {"member": "e⁻ + GeFI → GeF⁺ + I + 2 e⁻", "ωB97M-V": 10.19, "PBE0-D3(BJ)": 10.5, "r²SCAN-D4": 10.6, "B2GP-PLYP-D3(BJ)": 10.37, "CCSD(T)": 10.3}, {"member": "e⁻ + SnFI → SnF⁺ + I + 2 e⁻", "ωB97M-V": 9.91, "PBE0-D3(BJ)": 10.13, "r²SCAN-D4": 10.2, "B2GP-PLYP-D3(BJ)": 10.07, "CCSD(T)": 9.98}], "agreement": {"margin": 0.05, "all methods": {"on_each_member's_sign": {"agree": 9, "disagree": 0}, "on_each_pair's_order": {"agree": 33, "disagree": 2, "too_close_to_tell": 1}}, "PBE0-D3(BJ) against ωB97M-V": {"on_each_member's_sign": {"agree": 9, "disagree": 0}, "on_each_pair's_order": {"agree": 33, "disagree": 0, "too_close_to_tell": 3}, "mean_difference": 0.264, "mean_absolute_difference_as_percent_of_the_mean_size": 2.4, "mean_absolute_difference_in_changes_between_members_as_percent_of_their_mean_size": 13.7}, "r²SCAN-D4 against ωB97M-V": {"on_each_member's_sign": {"agree": 9, "disagree": 0}, "on_each_pair's_order": {"agree": 33, "disagree": 1, "too_close_to_tell": 2}, "mean_difference": 0.331, "mean_absolute_difference_as_percent_of_the_mean_size": 3.0, "mean_absolute_difference_in_changes_between_members_as_percent_of_their_mean_size": 14.9}, "B2GP-PLYP-D3(BJ) against ωB97M-V": {"on_each_member's_sign": {"agree": 9, "disagree": 0}, "on_each_pair's_order": {"agree": 34, "disagree": 0, "too_close_to_tell": 2}, "mean_difference": 0.118, "mean_absolute_difference_as_percent_of_the_mean_size": 1.1, "mean_absolute_difference_in_changes_between_members_as_percent_of_their_mean_size": 5.4}, "CCSD(T) against ωB97M-V": {"on_each_member's_sign": {"agree": 9, "disagree": 0}, "on_each_pair's_order": {"agree": 34, "disagree": 0, "too_close_to_tell": 2}, "mean_difference": 0.0644, "mean_absolute_difference_as_percent_of_the_mean_size": 0.6, "mean_absolute_difference_in_changes_between_members_as_percent_of_their_mean_size": 4.1}}}, {"quantity": "the threshold at 0 K of dissociative attachment, with the electron on what remains, in eV", "methods_and_checks": ["A threshold is the least energy that an electron has to bring for the parts at rest, with no barrier or resonance calculated, and a negative one means that the step gives out energy. Single points in PySCF, in a triple-zeta basis with diffuse functions (quadruple zeta for CCSD(T)), on ωB97X-D3(BJ) structures, with a shared spin–orbit shift and, unless the value is vertical, zero-point energy. A member may never have been made. Each ion has the lowest form that any start reached. Other isomers weren't searched for, and may lie lower. Thresholds of attachment aren't checked against measurements."], "members": [{"member": "e⁻ + ZnFI → ZnF⁻ + I", "ωB97M-V": 1.22, "PBE0-D3(BJ)": 1.35, "r²SCAN-D4": 1.35, "B2GP-PLYP-D3(BJ)": 1.31, "CCSD(T)": 1.33}, {"member": "e⁻ + InFI → InF⁻ + I", "ωB97M-V": 0.47, "PBE0-D3(BJ)": 0.57, "r²SCAN-D4": 0.6, "B2GP-PLYP-D3(BJ)": 0.57, "CCSD(T)": 0.42}, {"member": "e⁻ + CFI → CF⁻ + I", "ωB97M-V": 1.4, "PBE0-D3(BJ)": 1.45, "r²SCAN-D4": 1.4, "B2GP-PLYP-D3(BJ)": 1.39, "CCSD(T)": 1.48}, {"member": "e⁻ + SiFI → SiF⁻ + I", "ωB97M-V": 2.33, "PBE0-D3(BJ)": 2.17, "r²SCAN-D4": 2.11, "B2GP-PLYP-D3(BJ)": 2.29, "CCSD(T)": 2.19}, {"member": "e⁻ + GeFI → GeF⁻ + I", "ωB97M-V": 1.86, "PBE0-D3(BJ)": 1.89, "r²SCAN-D4": 1.84, "B2GP-PLYP-D3(BJ)": 1.98, "CCSD(T)": 1.84}, {"member": "e⁻ + SnFI → SnF⁻ + I", "ωB97M-V": 1.63, "PBE0-D3(BJ)": 1.69, "r²SCAN-D4": 1.64, "B2GP-PLYP-D3(BJ)": 1.8, "CCSD(T)": 1.63}], "agreement": {"margin": 0.05, "all methods": {"on_each_member's_sign": {"agree": 6, "disagree": 0}, "on_each_pair's_order": {"agree": 14, "disagree": 0, "too_close_to_tell": 1}}, "PBE0-D3(BJ) against ωB97M-V": {"on_each_member's_sign": {"agree": 6, "disagree": 0}, "on_each_pair's_order": {"agree": 15, "disagree": 0}, "mean_difference": 0.035, "mean_absolute_difference_as_percent_of_the_mean_size": 5.9, "mean_absolute_difference_in_changes_between_members_as_percent_of_their_mean_size": 14.6}, "r²SCAN-D4 against ωB97M-V": {"on_each_member's_sign": {"agree": 6, "disagree": 0}, "on_each_pair's_order": {"agree": 14, "disagree": 0, "too_close_to_tell": 1}, "mean_difference": 0.005, "mean_absolute_difference_as_percent_of_the_mean_size": 5.7, "mean_absolute_difference_in_changes_between_members_as_percent_of_their_mean_size": 19.3}, "B2GP-PLYP-D3(BJ) against ωB97M-V": {"on_each_member's_sign": {"agree": 6, "disagree": 0}, "on_each_pair's_order": {"agree": 15, "disagree": 0}, "mean_difference": 0.0717, "mean_absolute_difference_as_percent_of_the_mean_size": 5.9, "mean_absolute_difference_in_changes_between_members_as_percent_of_their_mean_size": 12.7}, "CCSD(T) against ωB97M-V": {"on_each_member's_sign": {"agree": 6, "disagree": 0}, "on_each_pair's_order": {"agree": 15, "disagree": 0}, "mean_difference": -0.00333, "mean_absolute_difference_as_percent_of_the_mean_size": 4.5, "mean_absolute_difference_in_changes_between_members_as_percent_of_their_mean_size": 14.5}}}]}